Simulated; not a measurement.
{"formula": "DyRh4B4", "space_group": "P4_2/nmc", "property": "shifts of the vibrations at Γ with pressure", "method": {"name": "harmonic modes at Γ, from force constants by perturbation theory in r²SCAN, in cells with 2% less and more volume, with the shape and atoms relaxed", "program": "Our DFT code, with our own scripts for the modes and their slopes", "known_error": "In our only test on a metal, Sb, the slope was nearly twice the measured one, while in 14 insulators without moments, half of 62 measured slopes, all under 10 cm⁻¹ per GPa, were met within 0.4."}, "notes": ["A Grüneisen parameter is −d ln ν/d ln V, and a slope is that times the frequency over the bulk modulus, both at zero pressure and 0 K.", "In our tests, two codes' Grüneisen parameters differed by up to 0.15 for lines above 170 cm⁻¹, and mostly by up to 0.4 for those from 90 to 150, and none under 90 was compared. For a line near 90 cm⁻¹ that pressure softens fast, they were −5.9 and −4.4.", "In our tests on 20 non-magnetic metals in r²SCAN, 1.5 times the k-points along each axis changed the highest line's Grüneisen parameter by 3% or less in 18, and by 10 and 14% in the other two.", "The k-points can move a metal's low modes far: in our tests a denser mesh raised one by half in one metal, and made a large imaginary one real in another.", "Our tests of these vibrations against measurement had no crystal with a partly filled 4f shell in the core.", "The remaining notes are on the crystal's structure and ground state.", "Dy is calculated as trivalent, with its 4f electrons held in the core, so their moment and levels are left out. Its PAW file is pslibrary's, regenerated with an added f projector that was set by agreement with VASP."], "caution": "Some of these results are doubtful; see the notes after them.", "structure": {"origin_choice": 2, "cell": {"a": 5.304, "c": 7.41}, "sites": [["Dy", "2a", 0.75, 0.25, 0.75], ["Rh", "8g", 0.25, 0.5016, 0.6045], ["B", "8g", 0.25, 0.0801, 0.8999]], "relaxed_in": "r²SCAN", "starting_structure": "a calculated one from the Materials Project"}, "values": {"highest_mode_slope_cm-1_per_GPa": 6.1, "highest_mode_gruneisen_parameter": 1.97, "least_gruneisen_parameter_of_modes_from_50_cm-1": -0.1, "modes": [{"frequency_cm-1": 63, "symmetry": "Eg", "allowed_in": "Raman", "gruneisen_parameter": -0.1, "slope_cm-1_per_GPa": 0.0, "kinetic_energy_and_motion": "Dy 51%, Rh 42%"}, {"frequency_cm-1": 93, "symmetry": "A2g", "allowed_in": "neither Raman nor infrared", "gruneisen_parameter": 1.6, "slope_cm-1_per_GPa": 0.6, "kinetic_energy_and_motion": "Rh 97%"}, {"frequency_cm-1": 96, "symmetry": "Eu", "allowed_in": "infrared", "gruneisen_parameter": 0.9, "slope_cm-1_per_GPa": 0.4, "kinetic_energy_and_motion": "Rh 90%"}, {"frequency_cm-1": 106, "symmetry": "B1g", "allowed_in": "Raman", "gruneisen_parameter": 2.4, "slope_cm-1_per_GPa": 1.0, "kinetic_energy_and_motion": "Dy 79%, Rh 21%"}, {"frequency_cm-1": 106, "symmetry": "Eu", "allowed_in": "infrared", "gruneisen_parameter": 2.6, "slope_cm-1_per_GPa": 1.1, "kinetic_energy_and_motion": "Dy 69%, Rh 30%"}, {"frequency_cm-1": 107, "symmetry": "Eg", "allowed_in": "Raman", "gruneisen_parameter": 1.3, "slope_cm-1_per_GPa": 0.6, "kinetic_energy_and_motion": "Rh 56%, Dy 41%"}, {"frequency_cm-1": 125, "symmetry": "Eg", "allowed_in": "Raman", "gruneisen_parameter": 2.3, "slope_cm-1_per_GPa": 1.1, "kinetic_energy_and_motion": "Rh 94%"}, {"frequency_cm-1": 130, "symmetry": "B1u", "allowed_in": "neither Raman nor infrared", "gruneisen_parameter": 2.2, "slope_cm-1_per_GPa": 1.1, "kinetic_energy_and_motion": "Rh 100%"}, {"frequency_cm-1": 137, "symmetry": "B2g", "allowed_in": "Raman", "gruneisen_parameter": 1.4, "slope_cm-1_per_GPa": 0.8, "kinetic_energy_and_motion": "Rh 98%"}, {"frequency_cm-1": 137, "symmetry": "A2u", "allowed_in": "infrared", "gruneisen_parameter": 2.2, "slope_cm-1_per_GPa": 1.2, "kinetic_energy_and_motion": "Dy 73%, Rh 25%"}, {"frequency_cm-1": 142, "symmetry": "A1u", "allowed_in": "neither Raman nor infrared", "gruneisen_parameter": 2.2, "slope_cm-1_per_GPa": 1.3, "kinetic_energy_and_motion": "Rh 100%"}, {"frequency_cm-1": 151, "symmetry": "B1g", "allowed_in": "Raman", "gruneisen_parameter": 3.0, "slope_cm-1_per_GPa": 1.9, "kinetic_energy_and_motion": "Rh 79%, Dy 20%"}, {"frequency_cm-1": 152, "symmetry": "Eu", "allowed_in": "infrared", "gruneisen_parameter": 1.6, "slope_cm-1_per_GPa": 1.0, "kinetic_energy_and_motion": "Rh 94%"}, {"frequency_cm-1": 165, "symmetry": "A1g", "allowed_in": "Raman", "gruneisen_parameter": 1.2, "slope_cm-1_per_GPa": 0.8, "kinetic_energy_and_motion": "Rh 94%"}, {"frequency_cm-1": 168, "symmetry": "Eg", "allowed_in": "Raman", "gruneisen_parameter": 2.2, "slope_cm-1_per_GPa": 1.5, "kinetic_energy_and_motion": "Rh 92%"}, {"frequency_cm-1": 177, "symmetry": "B2u", "allowed_in": "neither Raman nor infrared", "gruneisen_parameter": 2.96, "slope_cm-1_per_GPa": 2.1, "kinetic_energy_and_motion": "Rh 99%"}, {"frequency_cm-1": 289, "symmetry": "B1g", "allowed_in": "Raman", "gruneisen_parameter": 1.65, "slope_cm-1_per_GPa": 1.9, "kinetic_energy_and_motion": "Rh 97%"}, {"frequency_cm-1": 293, "symmetry": "A1g", "allowed_in": "Raman", "gruneisen_parameter": 1.8, "slope_cm-1_per_GPa": 2.1, "kinetic_energy_and_motion": "Rh 98%"}, {"frequency_cm-1": 295, "symmetry": "A2u", "allowed_in": "infrared", "gruneisen_parameter": 1.72, "slope_cm-1_per_GPa": 2.1, "kinetic_energy_and_motion": "Rh 96%"}, {"frequency_cm-1": 302, "symmetry": "B2u", "allowed_in": "neither Raman nor infrared", "gruneisen_parameter": 1.6, "slope_cm-1_per_GPa": 2.0, "kinetic_energy_and_motion": "Rh 97%"}, {"frequency_cm-1": 319, "symmetry": "Eg", "allowed_in": "Raman", "gruneisen_parameter": 1.96, "slope_cm-1_per_GPa": 2.6, "kinetic_energy_and_motion": "B 88%; stretches Rh–B"}, {"frequency_cm-1": 326, "symmetry": "Eu", "allowed_in": "infrared", "gruneisen_parameter": 1.8, "slope_cm-1_per_GPa": 2.4, "kinetic_energy_and_motion": "B 93%; turns B₂ groups"}, {"frequency_cm-1": 376, "symmetry": "B1u", "allowed_in": "neither Raman nor infrared", "gruneisen_parameter": 1.81, "slope_cm-1_per_GPa": 2.8, "kinetic_energy_and_motion": "B 100%; turns B₂ groups"}, {"frequency_cm-1": 380, "symmetry": "Eu", "allowed_in": "infrared", "gruneisen_parameter": 2.31, "slope_cm-1_per_GPa": 3.6, "kinetic_energy_and_motion": "B 91%; shifts B₂ groups"}, {"frequency_cm-1": 407, "symmetry": "A1u", "allowed_in": "neither Raman nor infrared", "gruneisen_parameter": 1.69, "slope_cm-1_per_GPa": 2.8, "kinetic_energy_and_motion": "B 100%; turns B₂ groups"}, {"frequency_cm-1": 424, "symmetry": "A2u", "allowed_in": "infrared", "gruneisen_parameter": 2.62, "slope_cm-1_per_GPa": 4.5, "kinetic_energy_and_motion": "B 88%; shifts B₂ groups"}, {"frequency_cm-1": 427, "symmetry": "A2g", "allowed_in": "neither Raman nor infrared", "gruneisen_parameter": 1.66, "slope_cm-1_per_GPa": 2.9, "kinetic_energy_and_motion": "B 97%; turns B₂ groups"}, {"frequency_cm-1": 430, "symmetry": "B2u", "allowed_in": "neither Raman nor infrared", "gruneisen_parameter": 2.62, "slope_cm-1_per_GPa": 4.6, "kinetic_energy_and_motion": "B 97%; shifts B₂ groups"}, {"frequency_cm-1": 433, "symmetry": "A1g", "allowed_in": "Raman", "gruneisen_parameter": 2.56, "slope_cm-1_per_GPa": 4.5, "kinetic_energy_and_motion": "B 94%; shifts B₂ groups"}, {"frequency_cm-1": 446, "symmetry": "B2g", "allowed_in": "Raman", "gruneisen_parameter": 1.58, "slope_cm-1_per_GPa": 2.9, "kinetic_energy_and_motion": "B 98%; turns B₂ groups"}, {"frequency_cm-1": 454, "symmetry": "Eg", "allowed_in": "Raman", "gruneisen_parameter": 1.75, "slope_cm-1_per_GPa": 3.2, "kinetic_energy_and_motion": "B 96%; shifts B₂ groups"}, {"frequency_cm-1": 472, "symmetry": "B1g", "allowed_in": "Raman", "gruneisen_parameter": 2.16, "slope_cm-1_per_GPa": 4.2, "kinetic_energy_and_motion": "B 98%; shifts B₂ groups"}, {"frequency_cm-1": 495, "symmetry": "Eg", "allowed_in": "Raman", "gruneisen_parameter": 2.24, "slope_cm-1_per_GPa": 4.5, "kinetic_energy_and_motion": "B 99%; stretches Rh–B"}, {"frequency_cm-1": 501, "symmetry": "Eu", "allowed_in": "infrared", "gruneisen_parameter": 2.35, "slope_cm-1_per_GPa": 4.8, "kinetic_energy_and_motion": "B 97%; stretches Rh–B"}, {"frequency_cm-1": 677, "symmetry": "B1g", "allowed_in": "Raman", "gruneisen_parameter": 2.25, "slope_cm-1_per_GPa": 6.2, "kinetic_energy_and_motion": "B 98%; stretches B–B"}, {"frequency_cm-1": 719, "symmetry": "A2u", "allowed_in": "infrared", "gruneisen_parameter": 2.07, "slope_cm-1_per_GPa": 6.1, "kinetic_energy_and_motion": "B 99%; stretches B–B"}, {"frequency_cm-1": 719, "symmetry": "A1g", "allowed_in": "Raman", "gruneisen_parameter": 2.16, "slope_cm-1_per_GPa": 6.3, "kinetic_energy_and_motion": "B 98%; stretches B–B"}, {"frequency_cm-1": 755, "symmetry": "B2u", "allowed_in": "neither Raman nor infrared", "gruneisen_parameter": 1.97, "slope_cm-1_per_GPa": 6.1, "kinetic_energy_and_motion": "B 99%; stretches B–B"}], "bulk_modulus_GPa": 245, "percent_change_of_axes_for_1_percent_of_volume": {"a": 0.33, "c": 0.34}}, "ground_state": {"method": "r²SCAN", "program": "our DFT code", "energy_above_hull_meV_per_atom": 16, "magnetic_order_without_4f_moments": "none"}, "notes_on_the_results": {"notes": ["If it's really a metal, free electrons largely hide the infrared lines.", "A separate calculation of its harmonic spectrum, by frozen waves, found no imaginary mode at its own wavevectors."]}, "run_times": {"this_property": ["Our DFT code, r²SCAN relaxation in a fixed cell, 5 runs (18 atoms, 490 k-points): from 20 s (1 step) to 53 s (4 steps) on 16 vCPUs (Intel Xeon), summing to 2.7 min.", "Our DFT code, r²SCAN DFPT Γ-point phonons with their ground state, 3 runs (18 atoms, 490 k-points): 31 to 40 min each on 16 vCPUs (Intel Xeon), summing to 1.7 h.", "Together these used 28 vCPU-hours."]}}